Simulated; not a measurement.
{"formula": "Sm4Mo4O11", "space_group": "Pbam", "property": "electric field gradients and quadrupole couplings", "method": {"name": "r²SCAN+U (U = 2.7 eV on Mo)", "program": "our DFT code", "known_error": "In our tests on 74 crystals, none a known magnet or with a U, 83 quadrupole couplings lay typically 10% from the measured ones, but small ones can be far off, and in four salts with nearly degenerate d orbitals Fe's Mössbauer splittings were mostly 1.6 to 3 times too large."}, "notes": ["The gradients are for atoms at rest. Vzz is the tensor's principal value of largest size. A coupling is the size of eQVzz/h, for the isotope's tabulated quadrupole moment Q (Stone, IAEA, INDC(NDS)-0833, 2021). A site's number counts its element's sites in the structure's order.", "Any hyperfine field from the 4f moments of Sm is left out.", "The remaining notes are on the crystal's structure and ground state.", "A real form can lie above another if it is made at high pressure or temperature. DFT can also misrank two forms, as r²SCAN puts rutile above anatase, and hcp Co above bcc.", "Sm is calculated as trivalent, with its 4f electrons held in the core, so their moment and levels are left out. Its PAW file is pslibrary's, regenerated with an added f projector that was set by agreement with VASP.", "Sm's empty 4f level may really lie below the conduction band, and narrow the gap.", "The gap in r²SCAN+U may be too narrow, but a U on Mo or W can also open a gap in a crystal that is really a metal.", "r²SCAN+U can choose the wrong magnetic order, or give one to a crystal that really has none."], "caution": "The crystal's structure or ground state is in some doubt; see the notes after the results.", "values": {"sites": {"Sm1": {"Vzz_1e21_V_per_m2": null}, "Sm2": {"Vzz_1e21_V_per_m2": null}, "Sm3": {"Vzz_1e21_V_per_m2": null}, "Sm4": {"Vzz_1e21_V_per_m2": null}, "Mo1": {"Vzz_1e21_V_per_m2": -4.59, "asymmetry": 0.38, "isotope": "95Mo", "quadrupole_coupling_size_MHz": 2.44, "highest_NQR_line_MHz": 0.713}, "Mo2": {"Vzz_1e21_V_per_m2": 4.99, "asymmetry": 0.12, "isotope": "95Mo", "quadrupole_coupling_size_MHz": 2.66, "highest_NQR_line_MHz": 0.795}, "Mo3": {"Vzz_1e21_V_per_m2": -4.9, "asymmetry": 0.32, "isotope": "95Mo", "quadrupole_coupling_size_MHz": 2.61, "highest_NQR_line_MHz": 0.767}, "O1": {"Vzz_1e21_V_per_m2": 1.18, "asymmetry": 0.74, "isotope": "17O", "quadrupole_coupling_size_MHz": 0.731, "highest_NQR_line_MHz": 0.202}, "O2": {"Vzz_1e21_V_per_m2": -1.94, "asymmetry": 0.12, "isotope": "17O", "quadrupole_coupling_size_MHz": 1.2, "highest_NQR_line_MHz": 0.359}, "O3": {"Vzz_1e21_V_per_m2": -1.45, "asymmetry": 0.54, "isotope": "17O", "quadrupole_coupling_size_MHz": 0.9, "highest_NQR_line_MHz": 0.257}, "O4": {"Vzz_1e21_V_per_m2": -1.57, "asymmetry": 0.45, "Vzz_axis": "at 58° to its shortest bond (to Mo)", "isotope": "17O", "quadrupole_coupling_size_MHz": 0.975, "highest_NQR_line_MHz": 0.282}, "O5": {"Vzz_1e21_V_per_m2": -1.46, "asymmetry": 0.31, "Vzz_axis": "at 58° to its shortest bond (to Mo)", "isotope": "17O", "quadrupole_coupling_size_MHz": 0.904, "highest_NQR_line_MHz": 0.266}, "O6": {"Vzz_1e21_V_per_m2": -0.86, "asymmetry": 0.8, "isotope": "17O", "quadrupole_coupling_size_MHz": 0.529, "highest_NQR_line_MHz": 0.145}, "O7": {"Vzz_1e21_V_per_m2": -4.69, "asymmetry": 0.36, "isotope": "17O", "quadrupole_coupling_size_MHz": 2.9, "highest_NQR_line_MHz": 0.85}, "O8": {"Vzz_1e21_V_per_m2": 4.87, "asymmetry": 0.49, "Vzz_axis": "towards a neighbouring Mo", "isotope": "17O", "quadrupole_coupling_size_MHz": 3.01, "highest_NQR_line_MHz": 0.866}}}, "structure": {"cell": {"a": 10.926, "b": 16.204, "c": 5.773}, "sites": [["Sm", "4g", 0.0802, 0.0981, 0], ["Sm", "4g", 0.1851, 0.7773, 0], ["Sm", "4h", 0.0978, 0.2384, 0.5], ["Sm", "4h", 0.1208, 0.9236, 0.5], ["Mo", "4g", 0.0944, 0.4291, 0], ["Mo", "4h", 0.0838, 0.4391, 0.5], ["Mo", "8i", 0.134, 0.5863, 0.2248], ["O", "4e", 0, 0, 0.2552], ["O", "4g", 0.0411, 0.6638, 0], ["O", "4g", 0.2396, 0.5145, 0], ["O", "4h", 0.0497, 0.6502, 0.5], ["O", "4h", 0.223, 0.5257, 0.5], ["O", "8i", 0.0393, 0.827, 0.2538], ["O", "8i", 0.1853, 0.3636, 0.2602], ["O", "8i", 0.2291, 0.1723, 0.2369]], "relaxed_in": "r²SCAN+U (U = 2.7 eV on Mo)", "starting_structure": "a measured one from the Crystallography Open Database"}, "ground_state": {"method": "r²SCAN+U", "program": "our DFT code", "energy_above_hull_meV_per_atom": 154, "magnetic_order_without_4f_moments": "ferrimagnetic", "kind_of_order_is_decided_in_this_method": false}, "notes_on_the_results": {"notes": ["In 10²¹ V/m², Vzz comes out as +3.81 (asymmetry 0.11) at Sm1, +13.9 (asymmetry 0.40) at Sm2, −9.71 (asymmetry 0.50) at Sm3 and −12.3 (asymmetry 0.23) at Sm4. That isn't given as a value, since the 4f electrons are frozen as a round shell, which leaves out their own gradient.", "By Löwdin's projections, O2's p orbital along the axis of Vzz holds 1.67 electrons, and the two across it 1.61 each on average; O7's p orbital along the axis of Vzz holds 1.74 electrons, and the two across it 1.62 each on average; O8's p orbital along the axis of Vzz holds 1.59 electrons, and the two across it 1.70 each on average. These counts move charge from anions to cations, so they compare only between sites with like neighbours, and to about 0.03 electron. In our tests an imbalance of under 0.2 electron followed the gradient poorly.", "The gradients are those of the magnetic state, whose order, uneven filling of the orbitals or slight distortion can give a site a gradient or an asymmetry that the structure's symmetry forbids. Where it makes a site's atoms differ, the largest is given. Vzz runs from +1.12 to +1.18 at O1, from −1.94 to −1.16 at O2, from −1.45 to −1.33 at O3, from −0.86 to +0.85 at O6, from −4.69 to −4.41 at O7, from −2.67 to +3.81 at Sm1, from +11.3 to +13.9 at Sm2, from −4.59 to +2.10 at Mo1, from +4.63 to +4.99 at Mo2 and from −4.90 to +3.45 at Mo3. An NQR line leaves out the hyperfine field of that order, which would split it.", "The remaining notes are on the crystal's structure and ground state.", "Started from a learned potential's guess instead, DFT relaxes the crystal into another form, with space group Pbam and 13.85 Å³ per atom, which is 36 meV per atom lower.", "Another structure of this formula, one from the Materials Project in space group Pbam, which starts out like the crystal and relaxes to a lower minimum that is 3% larger in volume, lies 36 meV per atom below the crystal.", "The lowest calculated mixture of competing phases rests on the fitted energy of Mo, with which that metal's compounds are usually off by 0.1 eV for each of its atoms, and seldom by over 0.3. Alloys and other metal-rich compounds of Mo are left out in r²SCAN+U, and one of them might lower the mixture.", "Its opposed Mo moments are equal, as in an antiferromagnet, and it counts as ferrimagnetic only because the cell that was calculated lacks the symmetry that relates their sites in the structure that is given.", "In its magnetic order, a distortion shifts atoms by up to 0.06 Å, which is averaged out in the structure that is given.", "The electrons with a U may settle in several states, and this is the lowest that a search found in this cell.", "A U works against bonds between atoms of Mo or W, and favours moments in their place: in our tests with r²SCAN, it removed the pairs of MoO₂'s measured structure, and took the real La₂Mo₂O₇ from 9 to 67 meV per atom above the hull. This crystal has such bonds, so its energy above the hull is probably too high. Here such atoms have moments and lie near enough to bond, so those moments, the structure and any gap may be false."]}, "run_times": {"this_property": ["Our DFT code, r²SCAN+U single point with electric field gradients (152 atoms, 24 k-points, spin-polarised): 32 min on 32 vCPUs (Intel Xeon).", "Our DFT code, r²SCAN+U single point (152 atoms, 24 k-points, spin-polarised): 27 min on 32 vCPUs (Intel Xeon).", "Together these used 31 vCPU-hours."]}}